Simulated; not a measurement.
{"material": "amorphous Co₄₉Fe₃₃Nb₁₈", "nominal_atomic_percent": {"Co": 49.0, "Fe": 33.0, "Nb": 18.0}, "how_its_cells_were_made": "The learned potential PET-OMat-S 1.0 cooled 4 melts of about 100 atoms (starting temperature 1700 to 1900 K) at 14 to 120 K/ps, with its pressure corrected to DFT's, to 45% of their starting temperature, and then to 300 K in a few ps. VASP, in r²SCAN at one k-point, with collinear spin from a ferromagnetic start, then relaxed each glass's atoms and volume at 0 K. So fast a quench leaves more disorder than a real glass has, and the composition may really crystallise or unmix.", "cell": "Number 3 of 4. One cell's values scatter about the glass's.", "atoms_in_the_cell": {"Co": 48, "Fe": 32, "Nb": 18}, "structure": {"method": "A learned potential's quench, relaxed in r²SCAN by VASP.", "cubic_cell_side_angstrom": 10.706, "positions_angstrom": {"Co": [[5.02, 5.5, 5.52], [7.24, 7.13, 5.99], [6.52, 4.71, 0.69], [6.32, 0.3, 8.67], [5.13, 3.09, 1.6], [9.17, 0.51, 8.88], [5.75, 1.18, 0.5], [0.41, 1.01, 6.88], [7.79, 1.81, 1.67], [7.3, 2.5, 7.57], [10.2, 0.4, 4.39], [8.08, 2.22, 4.48], [7.85, 10.5, 10.69], [3.18, 10.02, 4.78], [1.31, 1.28, 1.37], [7.51, 6.7, 8.32], [3.03, 5.68, 4.33], [8.38, 8.56, 1.33], [10.68, 4.67, 2.07], [7.87, 10.62, 3.89], [10.53, 5.08, 6.52], [2.78, 1.23, 6.9], [4.34, 1.38, 5.09], [6.05, 1.65, 3.3], [9.26, 6.61, 4.7], [9.32, 4.48, 4.01], [10.46, 9.54, 7.82], [4.19, 8.84, 8.82], [8.51, 6.17, 2.33], [1.62, 8.24, 1.48], [6.1, 3.38, 5.35], [2.26, 8.1, 3.87], [5.4, 10.16, 4.01], [3.85, 9.02, 2.3], [3.74, 7.64, 0.11], [9.29, 0.02, 2.04], [9.02, 8.96, 5.42], [5.58, 6.49, 9.71], [1.29, 3.17, 6.8], [3.54, 3.49, 6.04], [0.94, 6.4, 2.92], [3.3, 6.35, 8.69], [0.02, 9.77, 0.49], [1.0, 7.26, 7.5], [2.46, 5.38, 6.66], [6.66, 9.34, 5.74], [3.96, 0.68, 9.13], [6.67, 8.6, 9.9]], "Fe": [[10.06, 2.78, 5.54], [4.96, 9.77, 0.17], [7.48, 4.46, 9.16], [7.68, 9.15, 7.76], [9.69, 5.77, 9.02], [7.86, 6.5, 10.7], [6.53, 10.08, 1.99], [1.43, 10.21, 2.87], [3.09, 7.73, 6.44], [4.23, 3.34, 3.86], [5.39, 2.92, 9.7], [6.94, 5.8, 4.12], [10.21, 6.99, 0.82], [4.99, 2.06, 7.38], [0.82, 3.29, 10.67], [0.88, 6.77, 5.23], [4.18, 4.99, 0.18], [7.66, 2.13, 9.94], [2.64, 10.17, 0.34], [5.07, 5.22, 2.77], [3.26, 2.16, 0.22], [3.29, 6.62, 2.18], [5.41, 7.58, 7.35], [2.33, 9.82, 7.74], [9.83, 1.51, 0.23], [9.47, 7.32, 7.0], [1.13, 5.07, 8.56], [7.29, 3.8, 2.84], [1.09, 4.33, 4.5], [6.43, 0.96, 5.76], [4.64, 10.1, 6.77], [7.45, 8.21, 3.62]], "Nb": [[8.77, 0.53, 6.44], [2.4, 3.75, 2.17], [9.94, 3.01, 8.42], [5.9, 7.33, 1.59], [4.87, 7.73, 4.45], [1.68, 5.77, 0.21], [1.53, 8.24, 9.62], [0.83, 9.44, 5.63], [1.79, 1.7, 4.53], [5.28, 4.76, 7.8], [8.11, 4.7, 6.51], [10.25, 2.38, 2.76], [2.9, 3.33, 8.71], [1.16, 0.86, 9.32], [9.08, 4.12, 0.49], [9.29, 8.35, 9.56], [10.14, 8.54, 3.14], [3.76, 0.84, 2.44]]}}, "density": {"method": "The volume that VASP's r²SCAN gave after the learned potential's quench.", "known_error": "Against 31 measured amorphous metals it was 3% high on average, and its root-mean-square error in a change was 9%.", "g_per_cm3": 8.51}}